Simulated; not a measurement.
{"formula": "V4S9Br4", "space_group": "P4/nmm", "property": "refractive index and optical absorption", "method": {"name": "r²SCAN+rVV10 by independent particles, moved to HSE06's gap, without excitons, local fields, phonons or spin–orbit coupling", "program": "dft", "known_error": "We have no test on magnets, and in our tests on 54 other crystals with direct gaps over 1.2 eV, it missed the refractive index measured below the gap by 3% on average."}, "notes": ["In a magnet one shift for all transitions is crude, and those within an ion's own shell, which colour many such crystals, are missing. Its magnetic order, with its orbitals, has less symmetry than the given structure, and so adds to any difference between polarisations. Domains, or warmth, would average that part out. Local fields would lower the index and the absorption most for light polarised perpendicular to its layers. In our tests on four layered semiconductors, that index less the one within the layers was 0.2 to 0.6 too high, so a large birefringence may be half the real one, and a small one many times too small or of the wrong sign.", "HSE06 can hold up moments and open a false gap in a compound that is really a metal, as many with one d electron or a mixed valence are.", "The onsets share the error of HSE06's gap. In our tests on 44 magnetic insulators of 3d metals, HSE06 missed the measured gap, mostly an edge of absorption, by 0.7 eV on average, and was usually too wide.", "The remaining notes are on the crystal's structure and ground state.", "Without a U, the gap in r²SCAN+rVV10 of a compound with moments on an open d shell can be several times too narrow.", "r²SCAN+rVV10 can choose the wrong magnetic order, or give one to a crystal that really has none."], "caution": "Some of these results are doubtful; see the notes after them.", "structure": {"origin_choice": 2, "cell": {"a": 10.92, "c": 7.021}, "sites": [["V", "8j", 0.1111, 0.1111, 0.1252], ["S", "2c", 0.25, 0.25, 0.9777], ["S", "8i", 0.25, 0.0354, 0.3588], ["S", "8i", 0.25, 0.5578, 0.1094], ["Br", "8j", 0.0519, 0.0519, 0.7768]], "relaxed_in": "r²SCAN+rVV10", "starting_structure": "a calculated one from the Materials Project"}, "values": {"refractive_index_at_long_wavelengths": 2.48, "electronic_permittivity": 6.18, "refractive_index_at_589_nm": 2.92, "refractive_index_at_589_nm_by_polarisation": {"across c": 3.0, "along c": 2.36}, "birefringence_at_long_wavelengths": 0.41, "birefringence_at_589_nm": 1.18, "abbe_number": null, "onset_of_direct_absorption_at_1_per_μm_eV": 1.77, "onset_above_band_gap_eV": 0.12, "onset_of_direct_absorption_at_10_per_μm_eV": 1.99, "direct_absorption_at_589_nm_per_μm": 23, "efficiency_of_an_ideal_solar_cell_0.5_μm_thick_by_direct_absorption_percent": 24.9}, "ground_state": {"method": "r²SCAN+rVV10", "program": "dft", "energy_above_hull_meV_per_atom": 0, "magnetic_order": "antiferromagnetic"}, "notes_on_the_results": {"notes": ["Every transition is moved up by 0.77 eV, which makes the least direct gap 1.70 eV, as in HSE06. The band gap in HSE06 is 1.65 eV, and without phonons nothing is absorbed between the two.", "The transition across r²SCAN+rVV10's least direct gap, at X, is forbidden or nearly so: its Kane energy 2|p|²/m is under 0.01 eV. The first transition at that point whose mean Kane energy is 1 eV or more lies 2.59 eV higher.", "Some polarisation reaches 1 per μm at 1.74 eV, and at 1.88 eV all of them do, a spread of 0.13 eV. By axis, it is first reached at 1.76 eV across c and 1.88 eV along c.", "Up to 9 eV, the mean ε₂, smoothed, has peaks of 5.0 at 2.1 eV, 2.0 at 3.0 eV and 8.5 at 4.8 eV.", "Light of 589 nm lies above the direct gap, so the index there is the real part of a complex one, which we haven't tested and which can change fast with the wavelength. The mean index doesn't rise from 656 nm to 486, where it is 3.01 and 2.47, so it has no Abbe number.", "The mean indices, the absorption, its onsets and the efficiency are from n and k averaged over the three principal polarisations, whose permittivities are the eigenvalues of the complex tensor. The electronic permittivity is the mean of those eigenvalues in the static limit, and so needn't be the mean index squared. At 589 nm the three polarisations have indices of 2.36, 2.86 and 3.54, and coefficients 4πk/λ of 0.59, 1.4 and 67 per μm. The calculated state has less symmetry than the space group, so the principal polarisations aren't those that the space group singles out, and this spectrum is that of one domain. A figure across c is from ε averaged over that plane. The onsets that are given for single polarisations are for linear ones, which needn't be these. Where the polarisations differ much, a real film or powder can be far from their mean, depending on its grains' size and orientation.", "Sunlight (AM1.5G) offers 24.0 mA/cm² above the band gap of 1.65 eV, of which a film 500 nm thick on a mirror, with no reflection at its front, absorbs 20.1 by direct transitions. With only the radiative loss of a perfect absorber with that gap, a film's efficiency would be 24.9%.", "The order of its spins splits polarisations that the given structure makes alike, so the spread of the onsets is unsure, and the birefringence may owe something to that order.", "The remaining notes are on the crystal's structure and ground state.", "In its magnetic order, a distortion shifts atoms by up to 0.03 Å, which is averaged out in the structure that is given."]}, "run_times": {"this_property": ["HSE06 single point with band energies (34 atoms, 12 k-points, bands at 6 k-points, spin-polarised): 95 s on 32 vCPUs (AMD EPYC).", "r²SCAN+rVV10 single point with independent-particle optics, 2 runs (34 atoms, 54 k-points, spin-polarised): 2.0 min (1 k-point for the optics, 90 empty bands) and 57 min (192 empty bands) on 16 vCPUs (AMD EPYC).", "Together these used 17 vCPU-hours."]}}